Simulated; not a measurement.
{"material": "amorphous SiO₂/largely crystalline HfO₂ with an oxide layer of 50% Hg and 50% Yb", "family": "dipole layers between amorphous silica and largely crystalline hafnia", "design": {"dopant": "Yb", "codopant": "Hg", "share": 50}, "added_cations_1e14_per_cm2": {"Hg": 3.63, "Yb": 3.63}, "method": "Learned potentials made this structure. NEP89 quenched the two films, and PET-MAD relaxed them, and then, with every mass set to 25 u, melted the middle of the stack at 5000 K, held it at 3200 K for 4.5 ps, cooled it to 1400 K in 9 ps and then to 100 K, and relaxed it. r²SCAN in VASP at 420 eV (PAW, Γ point, dipole correction) then relaxed it for up to 12 steps, towards 0.12 eV/Å. Atoms tagged 0 stayed where the potentials put them, and those tagged 2 moved as one body. A threshold shift is the vacuum step of a blank, which is the same stack with a layer of HfO₂, less this stack's. The learned potential is poor for open 4f shells, so it melted Lu in place of Yb, and only the DFT relaxation tells the two apart. There Yb is trivalent, with its 4f electrons held in the core, so their levels are left out of the gap. Our DFT code has no PAW file of Eu, Gd or Yb with 4f in the core, so VASP calculated these cells. The undoped ones are our DFT code's.", "check_against_measurements": "This method missed its check: for six elements, differences between mean shifts were 0.32 V off, where 0.25 was allowed and predicting no change gives 0.44. That supports a large change's direction, and not its size. The other quantities are unchecked. No measured shift was compared for Hg. No measured shift was compared for Yb.", "limits": "There is no silicon channel, gate metal or fixed charge, and the layer was put at the interface by hand. The potentials have no explicit long-range electrostatics. PET-MAD's energies favour large dipoles more than r²SCAN's do, so it probably exaggerates differences between layers. The slab's free faces can set its gap. The melt's height is fixed by an assumed volume for each oxide, which the added thickness mostly repeats.", "note": "This is one small glass. Its step scatters from glass to glass by 0.6 to 1.2 V, depending on the layer, so only the mean of many is a prediction. A state's shares are of its weight inside VASP's PAW spheres, and another division would give other shares.", "zero_of_the_shifts": "The blank only adds HfO₂ to HfO₂, which should shift nothing, yet its vacuum step lies 0.26 ± 0.05 V from that of the stack with no layer, for an unknown cause. So the zero of these shifts is unsure by about that much, and those from the blank were mostly more negative than the measured ones.", "r2SCAN": {"vacuum_step_hafnia_less_silica_eV": -1.097, "slab_gap_eV": 2.786, "highest_filled_state_shares": {"O": 0.87, "Si": 0.0, "Hf": 0.06, "Yb": 0.06, "Hg": 0.01}, "lowest_empty_state_shares": {"O": 0.42, "Si": 0.0, "Hf": 0.08, "Yb": 0.01, "Hg": 0.49}, "threshold_shift_V": -0.272, "largest_force_left_eV_per_angstrom": 0.111, "dopants": {"Hg": {"effective_coordination_number": 2.61, "oxygen_bond_angstrom": 2.126, "share_of_its_oxygens_on_Si": 0.45, "share_of_its_oxygens_on_Hf": 0.55}, "Yb": {"effective_coordination_number": 4.54, "oxygen_bond_angstrom": 2.142, "share_of_its_oxygens_on_Si": 0.72, "share_of_its_oxygens_on_Hf": 0.33}}, "Si_O_Si_bridges": 40, "oxygens_on_one_Si": 16, "O_O_bonds": 0}, "structure_from_the_learned_potentials": {"cell_angstrom": [10.5, 10.5, 29.0], "elements": "O O Si O O O O Si Si O O Si O O O Si O O Si Si Si O O Si O O O Si O O Si Si O O O O O Si Si O O O Si Si O O Si O O Si O O O O O O O O O Si O Si Si O O O O Si Si O O Si Hf O O O Hf Hf O O O Hf O Hf O Hf Hf O O Hf Hf O O O O Hf O O O O Hf Hf O Hf Hf O O O O O O O O O Hf Hf Hf Hf O O O O O Hf O O Hf O O O O Hf O O O Hf Hf O O O Hf O O O Yb O O Hg O O Hg Hg O O O Yb O Yb Hg O Yb O", "tags": "100010111010110001101101111100110011101101010001000101011110010100001000112212121111212222222122211212122112112211121222122111111112122211221221111111111111111111", "positions_angstrom": [[9.782, 2.957, 10.306], [0.514, 7.755, 8.037], [7.578, 5.099, 6.075], [5.448, 2.96, 7.429], [0.793, 10.396, 14.068], [6.96, 9.418, 5.858], [10.458, 6.013, 12.328], [9.484, 8.119, 16.401], [2.594, 0.563, 9.457], [1.35, 4.02, 5.491], [9.573, 8.378, 11.357], [0.034, 3.964, 6.475], [1.269, 1.457, 9.572], [8.163, 9.893, 13.045], [3.249, 5.728, 5.721], [6.077, 6.374, 8.329], [7.47, 6.648, 5.501], [9.829, 6.255, 9.757], [10.187, 1.426, 9.994], [3.808, 7.034, 6.485], [5.435, 2.985, 11.037], [3.35, 7.975, 11.056], [5.039, 7.69, 5.656], [8.828, 9.803, 11.603], [2.595, 4.728, 11.97], [9.934, 0.478, 11.287], [4.521, 2.977, 12.377], [6.617, 5.608, 11.296], [6.71, 7.757, 7.762], [0.316, 5.029, 7.667], [6.387, 0.144, 9.808], [3.997, 9.396, 11.281], [4.504, 6.445, 7.859], [2.979, 3.756, 7.562], [10.096, 3.844, 14.885], [2.995, 0.139, 10.95], [8.079, 9.025, 16.353], [4.164, 3.02, 8.386], [9.53, 6.77, 11.273], [6.004, 1.582, 10.525], [4.05, 3.232, 5.238], [1.936, 5.931, 9.411], [5.555, 2.891, 5.823], [3.25, 3.752, 13.14], [9.461, 0.794, 8.669], [3.743, 1.508, 8.795], [9.966, 0.881, 7.14], [7.712, 10.019, 10.44], [0.534, 10.145, 6.827], [2.902, 4.169, 5.971], [2.411, 9.718, 8.566], [5.945, 6.194, 9.907], [6.595, 4.036, 5.311], [6.706, 3.992, 11.216], [0.008, 2.388, 6.863], [5.41, 6.007, 12.295], [7.987, 6.314, 11.613], [0.364, 8.968, 16.181], [4.421, 9.603, 12.82], [0.559, 6.25, 8.678], [9.084, 4.483, 5.909], [4.434, 9.277, 14.402], [1.488, 8.949, 7.481], [4.518, 3.738, 9.828], [8.576, 0.774, 6.329], [6.12, 1.372, 5.648], [6.996, 5.216, 7.61], [7.029, 0.372, 6.584], [1.421, 9.153, 14.882], [2.605, 8.134, 6.595], [6.599, 0.377, 8.208], [6.583, 7.89, 6.138], [0.532, 1.843, 14.566], [3.404, 5.521, 20.048], [6.66, 5.608, 23.754], [1.741, 0.36, 21.948], [4.378, 3.684, 19.643], [2.852, 9.107, 22.23], [0.546, 3.884, 17.98], [9.518, 3.858, 21.749], [5.946, 0.005, 18.488], [1.859, 5.448, 18.126], [3.022, 2.106, 20.089], [9.68, 3.919, 19.564], [4.218, 2.11, 23.718], [1.745, 2.236, 18.137], [0.266, 0.356, 23.335], [4.271, 0.36, 21.754], [9.466, 2.109, 23.709], [2.855, 2.109, 22.238], [8.102, 5.607, 22.226], [9.465, 5.612, 23.705], [6.662, 9.103, 23.754], [8.537, 3.389, 17.875], [1.409, 2.108, 23.762], [5.517, 0.354, 23.339], [4.268, 3.857, 21.754], [3.752, 6.456, 17.519], [3.115, 3.743, 18.045], [6.987, 3.855, 21.947], [3.88, 7.366, 19.317], [5.515, 7.355, 23.332], [6.844, 1.923, 16.376], [5.516, 3.856, 23.34], [8.104, 2.107, 22.231], [0.362, 1.971, 19.572], [8.348, 5.447, 20.019], [1.738, 3.858, 21.948], [3.298, 0.836, 17.888], [5.952, 3.86, 18.445], [9.516, 7.356, 21.742], [6.988, 0.356, 21.944], [8.326, 9.107, 20.101], [2.078, 2.73, 13.586], [7.043, 2.003, 18.525], [0.263, 3.857, 23.337], [7.382, 9.099, 18.351], [2.852, 5.609, 22.232], [1.408, 5.61, 23.756], [9.52, 0.361, 21.747], [0.493, 9.408, 19.788], [4.266, 7.355, 21.748], [6.661, 2.104, 23.758], [4.275, 0.444, 19.629], [8.469, 0.419, 18.176], [3.433, 9.177, 20.062], [8.411, 3.331, 15.899], [5.563, 2.002, 19.959], [1.659, 7.639, 14.322], [9.304, 7.677, 18.003], [8.329, 2.167, 20.138], [0.263, 7.357, 23.329], [7.208, 4.89, 15.743], [1.735, 7.358, 21.937], [4.218, 9.105, 23.704], [8.102, 9.106, 22.224], [9.715, 0.36, 19.739], [8.987, 1.626, 14.855], [6.986, 7.357, 21.937], [1.41, 9.104, 23.754], [10.416, 7.519, 19.743], [9.467, 9.108, 23.699], [4.216, 5.61, 23.709], [1.141, 1.664, 16.36], [7.629, 0.039, 14.899], [0.467, 5.53, 19.789], [3.728, 4.698, 14.361], [6.208, 5.618, 14.178], [4.86, 7.769, 14.742], [3.004, 9.59, 15.203], [6.907, 5.795, 18.275], [0.811, 3.997, 11.117], [5.901, 7.74, 18.757], [5.508, 10.36, 14.981], [1.804, 7.379, 18.89], [0.226, 5.866, 14.446], [1.444, 5.796, 16.25], [3.295, 6.505, 15.425], [4.663, 1.32, 16.377], [9.279, 6.964, 15.346], [3.596, 6.059, 10.574], [5.211, 9.599, 10.188]]}, "structure_after_r2SCAN": {"cell_angstrom": [10.5, 10.5, 29.0], "elements": "O O Si O O O O Si Si O O Si O O O Si O O Si Si Si O O Si O O O Si O O Si Si O O O O O Si Si O O O Si Si O O Si O O Si O O O O O O O O O Si O Si Si O O O O Si Si O O Si Hf O O O Hf Hf O O O Hf O Hf O Hf Hf O O Hf Hf O O O O Hf O O O O Hf Hf O Hf Hf O O O O O O O O O Hf Hf Hf Hf O O O O O Hf O O Hf O O O O Hf O O O Hf Hf O O O Hf O O O Yb O O Hg O O Hg Hg O O O Yb O Yb Hg O Yb O", "tags": "100010111010110001101101111100110011101101010001000101011110010100001000112212121111212222222122211212122112112211121222122111111112122211221221111111111111111111", "positions_angstrom": [[9.831, 2.964, 10.29], [0.514, 7.755, 8.037], [7.578, 5.099, 6.075], [5.448, 2.96, 7.429], [1.262, 10.288, 14.052], [6.96, 9.418, 5.858], [10.496, 5.981, 12.358], [9.92, 7.95, 16.427], [2.623, 0.545, 9.474], [1.35, 4.02, 5.491], [9.696, 8.368, 11.323], [0.034, 3.964, 6.475], [1.299, 1.444, 9.563], [8.36, 9.859, 13.066], [3.249, 5.728, 5.721], [6.077, 6.374, 8.329], [7.47, 6.648, 5.501], [9.845, 6.227, 9.77], [10.223, 1.429, 9.978], [3.808, 7.034, 6.485], [5.583, 3.015, 10.965], [3.45, 7.965, 11.105], [5.039, 7.69, 5.656], [8.934, 9.779, 11.586], [2.68, 4.696, 12.032], [10.007, 0.472, 11.263], [4.75, 3.02, 12.348], [6.686, 5.636, 11.252], [6.71, 7.757, 7.762], [0.316, 5.029, 7.667], [6.458, 0.13, 9.809], [4.082, 9.4, 11.305], [4.504, 6.445, 7.859], [2.979, 3.756, 7.562], [10.603, 3.695, 14.904], [3.049, 0.119, 10.963], [8.534, 8.885, 16.371], [4.164, 3.02, 8.386], [9.592, 6.761, 11.29], [6.117, 1.592, 10.489], [4.05, 3.232, 5.238], [1.943, 5.952, 9.43], [5.555, 2.891, 5.823], [3.475, 3.731, 13.136], [9.461, 0.794, 8.669], [3.743, 1.508, 8.795], [9.966, 0.881, 7.14], [7.771, 9.991, 10.462], [0.534, 10.145, 6.827], [2.902, 4.169, 5.971], [2.411, 9.718, 8.566], [5.956, 6.234, 9.903], [6.595, 4.036, 5.311], [6.852, 4.033, 11.063], [0.008, 2.388, 6.863], [5.474, 5.923, 12.273], [8.023, 6.391, 11.602], [0.772, 8.813, 16.131], [4.586, 9.623, 12.823], [0.559, 6.25, 8.678], [9.084, 4.483, 5.909], [4.822, 9.2, 14.363], [1.488, 8.949, 7.481], [4.568, 3.742, 9.814], [8.576, 0.774, 6.329], [6.12, 1.372, 5.648], [6.996, 5.216, 7.61], [7.029, 0.372, 6.584], [1.818, 9.002, 14.84], [2.605, 8.134, 6.595], [6.599, 0.377, 8.208], [6.583, 7.89, 6.138], [0.988, 1.704, 14.63], [3.978, 5.447, 20.059], [7.276, 5.523, 23.76], [2.357, 0.275, 21.954], [4.913, 3.604, 19.65], [3.468, 9.022, 22.236], [1.106, 3.775, 17.98], [10.134, 3.773, 21.756], [6.498, -0.08, 18.523], [2.388, 5.363, 18.096], [3.594, 2.026, 20.109], [10.249, 3.807, 19.538], [4.834, 2.025, 23.724], [2.302, 2.145, 18.145], [0.882, 0.271, 23.341], [4.887, 0.276, 21.76], [10.083, 2.024, 23.716], [3.471, 2.025, 22.245], [8.718, 5.522, 22.232], [10.081, 5.527, 23.712], [7.278, 9.018, 23.761], [9.061, 3.318, 17.877], [2.025, 2.023, 23.768], [6.133, 0.269, 23.345], [4.885, 3.772, 21.761], [4.246, 6.402, 17.5], [3.659, 3.66, 18.056], [7.604, 3.77, 21.953], [4.363, 7.297, 19.306], [6.131, 7.27, 23.339], [7.357, 1.768, 16.434], [6.132, 3.771, 23.346], [8.72, 2.022, 22.238], [0.917, 1.869, 19.562], [8.947, 5.357, 20.073], [2.354, 3.773, 21.955], [3.826, 0.725, 17.925], [6.504, 3.8, 18.467], [10.132, 7.271, 21.749], [7.604, 0.271, 21.951], [8.883, 9.028, 20.128], [2.429, 2.595, 13.571], [7.611, 1.925, 18.548], [0.879, 3.772, 23.344], [7.936, 9.029, 18.382], [3.468, 5.524, 22.238], [2.024, 5.525, 23.762], [10.136, 0.276, 21.754], [1.035, 9.305, 19.797], [4.882, 7.27, 21.754], [7.277, 2.019, 23.765], [4.84, 0.36, 19.641], [9.016, 0.317, 18.193], [3.991, 9.102, 20.092], [8.904, 3.201, 15.872], [6.11, 1.932, 19.936], [2.007, 7.509, 14.21], [9.802, 7.602, 18.051], [8.905, 2.074, 20.147], [0.879, 7.272, 23.336], [7.634, 4.543, 15.401], [2.351, 7.273, 21.944], [4.834, 9.02, 23.711], [8.718, 9.021, 22.23], [10.279, 0.262, 19.747], [9.473, 1.467, 14.922], [7.602, 7.272, 21.943], [2.026, 9.019, 23.761], [10.957, 7.424, 19.751], [10.083, 9.023, 23.706], [4.832, 5.525, 23.716], [1.68, 1.533, 16.393], [8.017, -0.047, 14.973], [1.004, 5.44, 19.749], [3.938, 4.695, 14.347], [6.452, 5.415, 14.07], [5.334, 7.699, 14.608], [3.411, 9.3, 15.265], [7.283, 5.773, 18.674], [0.878, 3.965, 11.162], [6.392, 7.735, 18.78], [5.88, 10.302, 14.936], [2.336, 7.287, 18.908], [0.656, 5.733, 14.41], [1.894, 5.772, 16.268], [3.705, 6.55, 15.41], [5.182, 1.267, 16.424], [9.715, 6.72, 15.457], [3.626, 6.051, 10.595], [5.264, 9.612, 10.182]]}, "run_times": ["melt and quench of 2 cells with the learned potential PET-MAD, 64 runs (162 atoms): 2,066 to 5,110 s each on 4 vCPUs (AMD EPYC, Intel Xeon).", "r²SCAN relaxation in VASP, 114 runs (162 atoms): 1,235 to 19,064 s each on 16 vCPUs (AMD EPYC, Intel Xeon).", "HSE06 single point in VASP, 3 runs (162 atoms): 1,603 to 1,974 s each on 16 vCPUs (AMD EPYC)."]}